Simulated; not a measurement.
{"formula": "KIrCl4", "space_group": "C2/c", "property": "electric field gradients and quadrupole couplings", "method": {"name": "r²SCAN+rVV10", "program": "dft", "known_error": "These runs use's own PAW data, which differ from the ground state's."}, "notes": ["The gradients are for atoms at rest. Vzz is the tensor's principal value of largest size. A coupling is the size of eQVzz/h, for the isotope's tabulated quadrupole moment Q (Stone, IAEA, INDC(NDS)-0833, 2021). A site's number counts its element's sites in the structure's order.", "Spin–orbit coupling is left out, which can move the gradients at and beside Ir. In our tests it moved some heavy elements' by next to nothing, and Bi's in Bi₂Se₃ by over half.", "The remaining notes are on the crystal's structure and ground state.", "In our tests on compounds of Rh, Ir, Pd, Pt or Au with oxygen or a halogen, the gap in r²SCAN+rVV10 was typically 30 to 50% narrower than HSE06's, which may itself be too wide.", "With spin–orbit coupling a gap in r²SCAN+rVV10 is usually too narrow, so it needn't be nearer the real one than the gap without."], "caution": "Some of these results are doubtful; see the notes after them.", "structure": {"cell": {"a": 9.293, "b": 13.048, "c": 6.153, "beta": 112.64}, "sites": [["K", "4e", 0, 0.1899, 0.25], ["Ir", "4e", 0, 0.5652, 0.25], ["Cl", "8f", 0.1505, 0.438, 0.1593], ["Cl", "8f", 0.1608, 0.3079, 0.6994]], "relaxed_in": "r²SCAN+rVV10", "starting_structure": "a calculated one from the Alexandria database"}, "values": {"sites": {"K": {"Vzz_1e21_V_per_m2": 1.9, "asymmetry": 0.89, "isotope": "39K", "quadrupole_coupling_size_MHz": 2.77, "highest_NQR_line_MHz": 1.56}, "Ir": {"Vzz_1e21_V_per_m2": 9.78, "asymmetry": 0.06, "Vzz_axis": "towards a neighbouring Cl", "isotope": "191Ir", "quadrupole_coupling_size_MHz": 193, "highest_NQR_line_MHz": 96.5}, "Cl1": {"Vzz_1e21_V_per_m2": -20.0, "asymmetry": 0.44, "isotope": "35Cl", "quadrupole_coupling_size_MHz": 39.5, "highest_NQR_line_MHz": 20.4}, "Cl2": {"Vzz_1e21_V_per_m2": 21.7, "asymmetry": 0.11, "isotope": "35Cl", "quadrupole_coupling_size_MHz": 42.8, "highest_NQR_line_MHz": 21.4}}}, "ground_state": {"method": "r²SCAN+rVV10", "program": "dft", "energy_above_hull_meV_per_atom": 64, "magnetic_order": "none"}, "notes_on_the_results": {"notes": ["By Löwdin's projections in the DFT code, Ir's d orbitals hold 7.66 electrons, and dxy + dx²−y² − (dxz + dyz)/2 − dz² is +0.04, with z along the axis of Vzz. These counts move charge from anions to cations, so they compare only between sites with like neighbours, and to about 0.03 electron. A positive imbalance makes Vzz more positive, but uneven p orbitals, which aren't counted, often outweigh it.", "The gradient at Ir is less sure than the known error says.", "Where the asymmetry is near 1, Vzz's sign and axis say little.", "The remaining notes are on the crystal's structure and ground state.", "The crystal's relaxation moved far from the starting structure."]}, "run_times": {"this_property": ["r²SCAN+rVV10 single point with electric field gradients (12 atoms, 120 k-points): 61 s on 4 vCPUs (Intel Xeon).", "r²SCAN+rVV10 single point (12 atoms, 120 k-points): 13 s on 16 vCPUs (Intel Xeon).", "Together these used 7.5 vCPU-minutes."]}}